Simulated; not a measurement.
{"formula": "Li2O2", "space_group": "P6_3/mmc", "property": "phonon-limited carrier mobility", "of": {"carriers": "holes"}, "method": {"name": "Iterated Boltzmann equation with all phonons and electron–phonon matrix elements in PBEsol at the structure given, dipoles and quadrupoles included, on bands that our own script fitted to HSE06's, with spin–orbit coupling in the bands but not in the permittivities", "program": "ABINIT 10.8.3, and our DFT code for HSE06's bands"}, "notes": ["The conductivity mass is the harmonic mean over three axes.", "Values without an axis are means over directions.", "The acoustic phonons' share is that of the resistivity's mean over directions, on the coarser mesh of wavevectors.", "The remaining notes are on the crystal's structure and ground state.", "The gap in r²SCAN is typically 20 to 30% too narrow, by our tests."], "caution": "Some of these results are doubtful; see the notes after them.", "values": {"drift_mobility_300K_cm2_per_V_s": 3.5, "drift_mobility_by_axis_300K_cm2_per_V_s": {"a": 3.1, "c": 4.5}, "weighted_mobility_300K_cm2_per_V_s": 87, "diffusion_coefficient_300K_cm2_per_s": 0.09, "momentum_relaxation_time_300K_fs": 7.7, "acoustic_branches_share_of_resistance_to_nearest_5_percent": 5, "conductivity_mass_300K_in_electron_masses": 3.8, "conductivity_mass_by_axis_300K_in_electron_masses": {"a": 4.6, "c": 2.9}, "density_of_states_mass_of_all_valleys_300K_in_electron_masses": 8.5, "effective_density_of_states_300K_1e19_per_cm3": 62, "modelled_seebeck_coefficient_at_1e18_per_cm3_300K_microvolt_per_K": 710, "modelled_highest_power_factor_300K_microwatt_per_cm_K2": 8.7, "electronic_permittivity": 2.7, "static_permittivity": 8.6, "highest_phonon_energy_meV": 100}, "structure": {"cell": {"a": 3.112, "c": 7.595}, "sites": [["Li", "2a", 0, 0, 0], ["Li", "2c", "1/3", "2/3", 0.25], ["O", "4f", "1/3", "2/3", 0.6494]], "relaxed_in": "r²SCAN", "starting_structure": "a calculated one from the Materials Project"}, "ground_state": {"method": "r²SCAN", "program": "our DFT code", "energy_above_hull_meV_per_atom": 0, "magnetic_order": "none"}, "notes_on_the_results": {"notes": ["At their thermal speed the carriers would travel less than 0.5 nm between collisions, so transport in bands, which the calculation assumes, doesn't hold.", "Of the holes, 21% lie in one valley at Γ and 79% in six valleys near k = (0.1, 0, 0) in the cell's reciprocal vectors (7 meV further from the gap). HSE06 can misplace one valley against another by 0.1 eV, which could change the mobility severalfold. The valleys' places and number are PBEsol's.", "The permittivities are PBEsol's, with its gap widened by 2.38 eV, as much as HSE06 widens it between PBEsol's edges. 1/ε∞ − 1/ε₀, together with the polar phonons' energy, sets how strongly those of long wavelength scatter. At shorter wavelengths the scattering keeps more of PBEsol's own screening.", "The Seebeck coefficient and the power factor are from a model with these carriers alone, in which the conductivity is a power of the energy, fitted to the Boltzmann equation's solution. The power factor is the highest within the doping that the model covers, at about 6 × 10²⁰ per cm³. The model leaves out scattering by dopants, screening by their carriers, and phonon drag. In our tests on 19 samples of seven crystals, within the doping that it covers, it gave 0.3 to 1.4 times the measured Seebeck coefficients, and typically 0.8 times. It gave 1.2 to 6 times four measured power factors. Whether a crystal with so wide a gap can be doped that far isn't calculated.", "With PBEsol's own bands (conductivity mass 3.9 mₑ) and electronic permittivity (3.2), the mobility would be about the same. With a third as many wavevectors for the carriers, the mobility is 9% lower, so a finer mesh would probably raise it further. That is for the mean. The coarser mesh gives 2.4 in the basal plane and 4.7 along c.", "The Fröhlich coupling constant is roughly 6, by the highest phonon alone, so the holes may be trapped as polarons and hop. Their mobility would then be far lower than this. Some of its O atoms are bonded to one another. A carrier can trap itself by changing such a bond's length, which this calculation leaves out, and its mobility would then be far lower."], "on_the_method": {"known_error": "It leaves out defects, dopants, polarons and two-phonon scattering, and our tests, in which ten mobilities came out 0.7 to 3.2 times those measured, had no carriers as slow as these."}}, "run_times": {"this_property": ["ABINIT, PBEsol search for band valleys with its ground state (8 atoms, bands with spin–orbit coupling): 6.1 min on 32 vCPUs (AMD EPYC).", "ABINIT, PBEsol DFPT electron–phonon coupling with its ground state and iterative Boltzmann mobilities (8 atoms, 50-point q-mesh, k-meshes up to 24×24×12 near the band edge, bands with spin–orbit coupling): 69 min on 60 vCPUs (AMD EPYC)."]}}